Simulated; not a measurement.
{"formula": "Y2Au3GaAl4", "space_group": "P-4m2", "property": "orbital make-up of the electronic states", "method": {"name": "r²SCAN, with Löwdin's projections of the states", "program": "our DFT code", "known_error": "In our tests on 61 crystals, our DFT code and VASP agreed within 0.05 eV on a centre and 1 point on a share nine times in ten, but another choice of orbitals often changes a share by 10 to 60% of itself, and typically moves a centre by 0.1 eV, or by 0.3 for an early metal's d and 0.7 for a metal's p."}, "notes": ["Our DFT code projects the states on free atoms' orbitals, made orthogonal by Löwdin's method, and our own script averages over energy, so counts and shares are approximate.", "A shell's centre is the mean energy of the middle 80% of its filled states, over all its element's atoms, and its marks are the means around their 10% and 90% points. Its count includes its share of the bonds, so a formally empty shell has one too.", "Energies are from the Fermi level, and states are counted down to −12 eV, or −17 for Y 4d, Ga 4s, Ga 4p and Al 3p. A shell may have gaps between its marks, so its centre is a mean and needn't be a level. Weight in a distant band can pull a mark far out, and the centre too.", "Densities of states are of both spins, and are converged to about 5%, except beside narrow peaks and in dips. Those at the Fermi level are averaged over about 0.1 eV, so beside a steep edge they take in its tail.", "The rest of the states lies in shells that aren't named, such as most elements' outer s, or in no orbital, as between the atoms. Most metals' empty p shells aren't projected on, so their neighbours' counts and shares take in part of that weight.", "The d shell of Y is wide enough to take in part of the neighbours' states, so its weight in the filled states and at the Fermi level can be too high.", "These states are calculated without spin–orbit coupling, which would split Au 5d."], "values": {"filled_shells": {"Y 4d": {"electrons_per_atom": 2.1, "centre_eV": -2.27, "lower_mark_eV": -6.7, "upper_mark_eV": -0.3}, "Au 5d": {"electrons_per_atom": 9.5, "centre_eV": -5.77, "lower_mark_eV": -6.7, "upper_mark_eV": -4.4}, "Ga 4s": {"electrons_per_atom": 1.0, "centre_eV": -7.08, "lower_mark_eV": -9.9, "upper_mark_eV": -2.3}, "Ga 4p": {"electrons_per_atom": 2.4, "centre_eV": -3.68, "lower_mark_eV": -7.7, "upper_mark_eV": -0.9}, "Al 3p": {"electrons_per_atom": 2.4, "centre_eV": -3.48, "lower_mark_eV": -7.7, "upper_mark_eV": -0.6}}, "states_at_the_fermi_level_per_eV_per_atom": 0.34, "mean_states_per_eV_per_atom_in_ranges_from_the_fermi_level": {"−1.5 to 0 eV": 0.46, "−0.3 to 0 eV": 0.36, "0 to 0.3 eV": 0.32, "0 to 1.5 eV": 0.26}, "shares_at_the_fermi_level_percent": {"Y 4d": 40, "Al 3p": 30, "Ga 4p": 7, "Au 5d": 7, "Ga 4s": 1, "the rest": 16}, "states_at_the_fermi_level_per_eV_per_atom_of_its_element": {"Y 4d": 0.66, "Au 5d": 0.073, "Ga 4s": 0.04, "Ga 4p": 0.22, "Al 3p": 0.25}}, "structure": {"cell": {"a": 4.246, "c": 10.697}, "sites": [["Y", "2g", 0, 0.5, 0.2467], ["Au", "1a", 0, 0, 0], ["Au", "2g", 0, 0.5, 0.6346], ["Ga", "1b", 0.5, 0.5, 0], ["Al", "1c", 0.5, 0.5, 0.5], ["Al", "1d", 0, 0, 0.5], ["Al", "2g", 0, 0.5, 0.8628]], "relaxed_in": "r²SCAN", "starting_structure": "a calculated one from the Alexandria database"}, "ground_state": {"method": "r²SCAN", "program": "our DFT code", "energy_above_hull_meV_per_atom": 3, "magnetic_order": "none"}, "notes_on_the_results": {"notes": ["Within 1.5 eV of the Fermi level the density of states, per eV and atom and averaged over about 0.1 eV, is highest (0.51) at −1.35 eV. Within 1.5 eV of the Fermi level it is lowest (0.11) at +1.45 eV."]}, "run_times": {"this_property": ["Our DFT code, r²SCAN single point with density of states (10 atoms, 324 k-points, 1,536-point k-mesh for the density of states): 26 s on 16 vCPUs (AMD EPYC)."]}}